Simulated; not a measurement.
{"formula": "Sr2GeO4", "space_group": "Pna2_1", "property": "vacancy", "of": {"defect": "O vacancy", "site": ["O", "4a", 0.1364, 0.3313, 0.6134], "charge": 0}, "method": {"name": "r²SCAN supercell, relaxed in a fixed cell", "program": "dft", "known_error": "In 25 pure metals the vacancy's energy was 0.3 eV from the measured one on average and up to 1.1 eV off, and O's in twelve oxides 0.8 eV and up to 1.9; no alloy or metallic compound was checked, and of magnetic compounds only two oxides, whose O vacancies were 0.3 and 0.9 eV too high."}, "notes": ["It is in a supercell of 112 atoms that repeats every 11.5 Å.", "In the compound the chemical potential of O is at most its element's, and wherever it is lower, the vacancy costs less by as much.", "Only the neutral defect was calculated, though in a crystal with a gap a charged one may cost less.", "An element's sites are numbered in the order in which the structure lists them.", "The remaining notes are on the crystal's structure and ground state.", "The gap in r²SCAN is typically 20 to 30% too narrow, by our tests."], "values": {"formation_energy_with_its_atom_put_in_its_element_eV": 3.92, "the_same_with_no_atom_moved_eV": 4.62, "element_as": "O₂ molecules", "change_of_net_moment_muB": 0.0}, "structure": {"cell": {"a": 14.306, "b": 5.877, "c": 9.936}, "sites": [["Sr", "4a", 0.0442, 0.2237, 0], ["Sr", "4a", 0.1209, 0.203, 0.3672], ["Sr", "4a", 0.1286, 0.728, 0.7721], ["Sr", "4a", 0.2035, 0.7088, 0.142], ["Ge", "4a", 0.0207, 0.2723, 0.6536], ["Ge", "4a", 0.2355, 0.7188, 0.486], ["O", "4a", 0.005, 0.0458, 0.7651], ["O", "4a", 0.0301, 0.4782, 0.2221], ["O", "4a", 0.0433, 0.7865, 0.0051], ["O", "4a", 0.1232, 0.82, 0.5186], ["O", "4a", 0.1364, 0.3313, 0.6134], ["O", "4a", 0.2025, 0.1444, 0.135], ["O", "4a", 0.2038, 0.4652, 0.9305], ["O", "4a", 0.2478, 0.5074, 0.3624]], "relaxed_in": "r²SCAN", "starting_structure": "a calculated one from the Materials Project"}, "ground_state": {"method": "r²SCAN", "program": "dft", "energy_above_hull_meV_per_atom": 0, "magnetic_order": "none"}, "notes_on_the_results": {"notes": ["Of the sites that DFT relaxed, the cheapest is O5.", "Relaxing moves the nearest atom, Ge, by 0.28 Å inwards.", "The crystal's gap in r²SCAN is 4.45 eV, and the vacancy leaves 2.0 electrons in it, about 1.4 eV above the valence band.", "A learned potential (PET-OMat) gave DFT its first guesses, and found no other low minimum by pushing the atoms around this vacancy. Also relaxed: O4, 0.16 eV higher (its largest move is Ge's 0.28 Å and its highest filled level lies about 1.4 eV above the valence band); O1, 0.24 eV higher (its largest move is Ge's 0.26 Å and its highest filled level lies about 1.4 eV above the valence band); O8, 0.41 eV higher (its largest move is Ge's 0.21 Å and its highest filled level lies about 1.3 eV above the valence band); O3, 0.51 eV higher; O2, 0.55 eV higher; O7, 0.59 eV higher; O6, 0.67 eV higher."]}, "run_times": {"this_property": ["The learned potential PET-OMat, relaxations of a supercell with a vacancy (111 atoms, 8 defect positions): 3.4 min on 16 vCPUs (Intel Xeon).", "r²SCAN relaxation in a fixed cell, 12 runs (4 k-points): from 39 s (112 atoms, 6 steps) to 70 s (111 atoms, 11 steps) on 16 vCPUs (AMD EPYC), summing to 11 min.", "r²SCAN single point, 32 runs: from 22 s (111 atoms, 4 k-points) to 91 s (111 atoms, 16 k-points) on 16 vCPUs (AMD EPYC), summing to 22 min.", "r²SCAN single point (56 atoms, 8 k-points): 24 s on 4 vCPUs (AMD EPYC).", "Together these used 9.6 vCPU-hours.", "Its runs, timed or not, include those on the perfect crystal, but not any shared ones behind its element's energy."]}}